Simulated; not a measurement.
{"material": "amorphous Si₉Te₆₂Se₂₉", "nominal_atomic_percent": {"Se": 29.0, "Si": 9.0, "Te": 62.0}, "how_its_cells_were_made": "A learned potential (a NEP) cooled 6 melts of about 100 atoms (starting temperature 1200 K) at 0.7 K/ps, under 0.3 GPa, and another, PET-MAD, annealed them. VASP, in r²SCAN+rVV10 without spin, then relaxed each glass's atoms and volume at 0 K. The melts were cooled under a load, which was chosen to bring six trial glasses near their measured densities. So fast a quench leaves more disorder than a real glass has, and the composition may really crystallise or unmix.", "cell": "Number 3 of 6. One cell's values scatter about the glass's.", "atoms_in_the_cell": {"Se": 29, "Si": 9, "Te": 62}, "structure": {"method": "A learned potential's quench, last relaxed in r²SCAN+rVV10 by our DFT code.", "cubic_cell_side_angstrom": 15.01, "positions_angstrom": {"Se": [[3.98, 7.13, 3.73], [2.69, 5.59, 0.43], [0.65, 4.66, 11.09], [10.84, 1.46, 14.56], [2.31, 10.64, 1.99], [2.75, 3.85, 3.9], [14.47, 0.21, 7.33], [0.78, 6.09, 5.75], [2.73, 1.69, 12.33], [14.0, 1.46, 10.99], [0.05, 2.61, 14.33], [1.54, 14.01, 14.74], [4.4, 5.6, 7.0], [0.95, 10.61, 5.03], [10.12, 2.76, 11.01], [4.74, 8.2, 0.46], [3.48, 11.17, 13.74], [4.84, 13.4, 1.51], [11.42, 14.79, 5.08], [1.71, 14.02, 3.61], [12.51, 7.84, 7.69], [14.4, 1.92, 4.05], [13.95, 11.22, 14.03], [6.07, 10.08, 1.15], [14.07, 7.42, 13.3], [6.56, 9.4, 12.55], [13.11, 7.9, 11.13], [3.18, 1.65, 1.27], [3.08, 7.82, 12.1]], "Si": [[1.89, 1.25, 14.42], [0.64, 2.63, 12.1], [2.79, 14.43, 1.61], [4.18, 11.33, 0.9], [2.49, 11.86, 3.92], [2.99, 5.71, 5.23], [13.14, 1.15, 5.75], [4.4, 9.06, 13.33], [3.82, 5.25, 2.41]], "Te": [[8.32, 13.26, 0.32], [10.95, 11.79, 11.84], [5.96, 4.43, 10.68], [10.33, 10.52, 9.4], [7.96, 6.24, 4.63], [9.95, 9.04, 14.22], [11.77, 2.9, 7.03], [1.38, 13.87, 9.89], [6.95, 10.9, 8.67], [6.82, 0.39, 14.19], [8.7, 2.25, 0.78], [7.23, 3.28, 12.92], [13.69, 14.63, 12.77], [2.79, 4.76, 8.98], [12.54, 12.78, 3.92], [9.17, 7.13, 10.48], [11.77, 5.76, 10.71], [9.45, 9.58, 5.87], [5.19, 13.71, 11.93], [4.88, 11.79, 4.77], [0.75, 12.16, 7.14], [3.14, 8.77, 7.82], [12.69, 1.48, 2.07], [6.08, 4.3, 1.76], [0.75, 6.98, 1.39], [8.73, 14.67, 2.69], [6.3, 8.57, 10.16], [3.32, 12.01, 10.55], [13.91, 3.89, 8.86], [14.35, 4.86, 2.48], [12.67, 7.63, 3.53], [10.73, 0.57, 9.77], [0.93, 2.35, 7.62], [0.71, 9.32, 13.25], [5.95, 5.42, 14.16], [6.54, 14.91, 9.85], [3.51, 0.33, 6.67], [9.34, 14.0, 11.62], [13.39, 13.94, 1.5], [4.37, 11.73, 7.67], [6.12, 2.84, 4.79], [9.2, 8.24, 3.06], [13.53, 10.36, 1.38], [8.5, 12.19, 4.37], [9.12, 6.72, 0.58], [8.26, 13.46, 6.82], [13.99, 12.7, 10.8], [6.97, 8.3, 6.33], [11.91, 5.42, 1.0], [12.66, 9.42, 5.73], [11.41, 3.59, 13.14], [5.5, 0.02, 4.76], [10.13, 3.77, 3.0], [1.01, 6.81, 8.18], [10.76, 10.67, 1.27], [1.02, 10.08, 8.99], [10.83, 12.72, 7.79], [10.36, 6.57, 6.65], [8.78, 2.17, 4.99], [12.31, 5.23, 5.1], [4.86, 1.73, 8.63], [8.0, 5.11, 9.01]]}}, "density": {"method": "The volume that VASP's r²SCAN+rVV10 gave after the learned potential's quench.", "known_error": "It was about 4% under the measured density in 32 chalcogenide glasses and films.", "g_per_cm3": 5.13}, "thermal_conductivity": {"method": "Calculated by the harmonic theory of Allen and Feldman, in r²SCAN+rVV10 without spin, by our plane-wave PAW DFT code. That relaxed the cell's atoms again at its volume, to 0.003 eV/Å, and found its force constants by perturbation theory, at 300 eV and Γ. They were interpolated to 4×4×4 wavevectors. The long-ranged forces of the Born charges are left out in this cell, where the filled and empty levels at that k-point, which may be a defect's, lie within 0.5 eV, and the levels there are smeared by 0.05 eV. A mode's diffusivity sums its couplings to the others by the heat flux, and we gave that sum's delta function a Gaussian's standard deviation of 0.3 meV, which is four spacings of the lower half of the modes. The modes have Bose–Einstein statistics, and the structure is frozen at every temperature. Anharmonicity, the long free paths of sound waves, any electrons' heat and a film's interfaces are left out.", "known_error": "It usually reads low, and it failed its check on changes. For about 35 chalcogenide glasses and films at room temperature, it gave a median of about 0.75 of the measured value, and 0.6 to 1.15 for eight in ten. Most bulk selenides read about 0.7, as did Ge₂Sb₂Te₅, the best-measured film, while one laboratory's films and two Te-rich glasses mostly read high. It followed the changes among bulk Ge–Ga–Se glasses, but among like tellurides it did worse than assuming none. Other temperatures are unchecked, and many such glasses soften or crystallise below 600 K.", "at_300_k_w_per_m_k": 0.128, "along_x_y_and_z_at_300_k_w_per_m_k": [0.118, 0.13, 0.137], "by_temperature_w_per_m_k": {"100 K": 0.121, "150 K": 0.125, "200 K": 0.127, "250 K": 0.128, "300 K": 0.128, "400 K": 0.129, "500 K": 0.129, "600 K": 0.129}}, "run_times": ["r²SCAN+rVV10 relaxation, perturbation theory and Allen–Feldman sums in our DFT code (100 atoms): 2,847 s on 16 vCPUs (AMD EPYC)."]}